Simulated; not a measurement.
{"formula": "CsTiVBr6", "space_group": "C2", "property": "relaxed structure and formation energy", "method": {"name": "r²SCAN+U+rVV10 (U = 1.4 eV on Ti and 1 eV on V)", "program": "dft", "known_error": "On oxides and halides with a U in our tests, it missed measured formation enthalpies by 0.03 eV per atom and volumes by 2% on average. Its competing phases and elements may have used any of our builds. Put on one zero, their energies agreed within 0.13 meV per atom in nine of ten, but about one magnetic run in fifty ended in another state."}, "notes": ["A learned potential took the relaxation's first steps, and DFT finished it. No distortion of lower symmetry was looked for, except any that an order of spins or orbitals brings, so the crystal may be unstable against one.", "The hull is built from a list of measured and predicted phases of these elements, in the same method. Most of those were relaxed by a learned potential and then loosely by DFT, which in a few left the potential's cell as it was.", "The energies of the metals with a U, and of O₂, F₂ and Cl₂, each have a shift that is fitted to measured formation enthalpies.", "A label such as Br1 counts that element's sites, in the structure's order.", "The crystal's structure is within 0.1 Å of space group P312.", "The formation energy is relative to bcc Cs, Ti's fitted energy, V's fitted energy and solid Br₂.", "Our list of phases has no other structure of this formula, so none was compared.", "Its gap is called direct or indirect in the zone of the magnetic cell, which is twice as large as the crystal's primitive cell and folds its bands.", "In our tests on five chlorides and bromides, the gap in r²SCAN with a U was up to 1.5 eV too narrow.", "r²SCAN+U+rVV10 can choose the wrong magnetic order, or give one to a crystal that really has none.", "With a U, an order of the d orbitals can distort a crystal far more than it really does."], "caution": "Some of these results are doubtful; see the notes after them.", "structure": {"cell": {"a": 6.737, "b": 11.644, "c": 8.167, "beta": 90.16}, "sites": [["Cs", "2a", 0, 0, 0], ["Ti", "2b", 0, 0.333, 0.5], ["V", "2b", 0, 0.668, 0.5], ["Br", "4c", 0.1389, 0.4981, 0.6816], ["Br", "4c", 0.1773, 0.1825, 0.6816], ["Br", "4c", 0.1854, 0.8189, 0.6853]], "relaxed_in": "r²SCAN+U+rVV10 (U = 1.4 eV on Ti and 1 eV on V)", "before_relaxation": {"source": "a calculated one from the Alexandria database", "space_group": "P312", "cell": {"a": 6.853, "c": 8.184}, "sites": [["Cs", "1a", 0, 0, 0], ["Ti", "1d", "1/3", "2/3", 0.5], ["V", "1f", "2/3", "1/3", 0.5], ["Br", "6l", 0.0004, 0.3758, 0.3177]]}}, "values": {"formation_energy_eV_per_atom": -1.481, "energy_above_hull_meV_per_atom": 57, "band_gap_eV": 1.32, "gap_is_direct": true, "least_direct_gap_eV": 1.32, "density_g_per_cm3": 3.69, "volume_Å3_per_atom": 35.59, "magnetic_order": "antiferromagnetic", "kind_of_order_is_decided_in_this_method": true, "net_moment_μB_per_formula_unit": 0.0, "dimensions_of_bonding": 3, "is_polar": false, "nearest_neighbours_Å": {"Ti–Br": 2.59, "V–Br": 2.63, "Cs–Br": 3.55}, "neighbours": {"Cs": "6 Br (2 at 3.55, 2 at 3.56 and 2 at 3.57 Å)", "Ti": "6 Br (2 at 2.59, 2 at 2.60 and 2 at 2.61 Å) [TiBr₆ octahedron, angles 85 to 95°]", "V": "6 Br (2 at 2.63 and 4 at 2.64 Å) [VBr₆ octahedron, angles 83 to 96°]", "Br1": "1 Ti at 2.60 Å, 1 V at 2.64 Å (Ti–Br–V 96°) and 1 Cs at 3.56 Å", "Br2": "1 Ti at 2.59 Å, 1 V at 2.64 Å (Ti–Br–V 96°) and 1 Cs at 3.57 Å", "Br3": "1 Ti at 2.61 Å, 1 V at 2.63 Å (Ti–Br–V 95°) and 1 Cs at 3.55 Å"}, "shortest_distances_of_other_pairs_Å": {"Ti–V": 3.88}, "lowest_mixture_of_other_formulas": [{"formula": "Cs3Ti2Br9", "space_group": "Cmc2_1", "share_of_atoms": 0.389, "formation_energy_eV_per_atom": -1.778, "structure_is_by_analogy": true}, {"formula": "VBr2", "space_group": "P-3m1", "share_of_atoms": 0.333, "formation_energy_eV_per_atom": -1.209, "structure_is_from": "the Materials Project"}, {"formula": "CsTi2Br7", "space_group": "P2_1/m", "share_of_atoms": 0.278, "formation_energy_eV_per_atom": -1.596, "structure_is_by_analogy": true}], "energy_above_that_mixture_meV_per_atom": 57}, "notes_on_the_results": {"notes": ["The crystal's relaxation began in space group P312 with 9 atoms in the primitive cell, and didn't keep that symmetry.", "Through its 6 Br, Ti shares edges with 3 V. Through its 6 Br, V shares edges with 3 Ti. That count leaves out Cs.", "Occupations of the d shells' natural orbitals, out of 1 for each spin, with U = 1.4 eV on Ti and 1 eV on V: Ti, majority 0.99, 0.29, 0.25, 0.11, 0.10 and minority 0.24, 0.23, 0.08 × 2, 0.06; V, majority 0.99 × 2, 0.98, 0.17 × 2 and minority 0.13 × 2, 0.03 × 3.", "The electrons with a U may settle in several states, and this is the lowest that a search found in this cell. The orbitals with a U have less symmetry than the starting structure, and the atoms were free to follow."]}, "run_times": {"relaxation_and_ground_state": ["The learned potential PET-OMat, first guess at the structure, which DFT may not use (9 atoms): 8 s on 4 vCPUs (AMD EPYC).", "r²SCAN+U+rVV10 single point, 13 runs: from 16 s (9 atoms, 32 k-points, light settings) to 51 s (9 atoms, 36 k-points, spin-polarised) on 4 vCPUs (Intel Xeon), summing to 6.6 min.", "r²SCAN+U+rVV10 single point, 11 runs (spin-polarised, light settings): from 6 s (18 atoms, 16 k-points) to 75 s (36 atoms, 12 k-points) on 16 vCPUs, summing to 3.5 min.", "r²SCAN+U+rVV10 search for the lowest filling of the orbitals, 3 runs (spin-polarised, light settings): from 63 s (18 atoms, 9 k-points) to 6.4 min (9 atoms, 12 k-points) on 4 vCPUs (Intel Xeon), summing to 13 min.", "r²SCAN+U+rVV10 relaxation, 6 runs (spin-polarised): from 13 s (9 atoms, 144 k-points, 2 steps) to 35 s (9 atoms, 48 k-points, 6 steps) on 16 vCPUs, summing to 2.3 min.", "r²SCAN+U+rVV10 single point with band energies, 3 runs (18 atoms, 72 k-points, spin-polarised): from 42 s (bands at 15 k-points) to 62 s (bands at 68 k-points) on 16 vCPUs, summing to 2.5 min.", "Together these used 3.5 vCPU-hours."]}}